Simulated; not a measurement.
{"formula": "Mg2Pd4Zn3", "space_group": "C2/m", "property": "Bader charges", "method": {"name": "r²SCAN, with Bader's analysis of the density", "program": "our DFT code", "known_error": "In our tests on over 100 crystals, our DFT code's and VASP's mean charges of an element differed by 0.01 e in the median, and by about 0.3 e at most, in perchlorates, where our DFT code's match a calculation with all the electrons."}, "notes": ["Sites are numbered by element in the order of the structure's list, and are given only where an element's atoms differ by 0.05 e or more.", "A Bader charge is not an oxidation state: in a salt it's usually smaller, and in an alloy it also counts how the atoms share the space.", "Our own script averages the atoms' charges, and gives any maximum of the density on a bond between two like atoms of a non-metal or metalloid to those atoms.", "Electrons between the atoms, as in an electride, count as an atom's unless the density has a maximum there."], "structure": {"cell": {"a": 7.863, "b": 4.157, "c": 8.169, "beta": 97.13}, "sites": [["Mg", "4i", 0.324, 0, 0.7801], ["Pd", "4i", 0.0158, 0, 0.3311], ["Pd", "4i", 0.3372, 0, 0.1091], ["Zn", "2a", 0, 0, 0], ["Zn", "4i", 0.3443, 0, 0.4369]], "relaxed_in": "r²SCAN", "starting_structure": "a calculated one from the Alexandria database"}, "values": {"mean_charges_e": {"Mg": 1.6, "Pd": -0.93, "Zn": 0.18}, "charges_of_unlike_sites_e": {"Zn1": 0.29, "Zn2": 0.13}, "mean_basin_volumes_Å3": {"Mg": 5.3, "Pd": 20.3, "Zn": 13.6}}, "ground_state": {"method": "r²SCAN", "program": "our DFT code", "energy_above_hull_meV_per_atom": 36, "magnetic_order": "none"}, "run_times": {"this_property": ["Our DFT code, r²SCAN single point with Bader charges (9 atoms, 640 k-points): 16 s on 16 vCPUs (Intel Xeon)."]}}